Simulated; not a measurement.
{"formula": "Y2Rh3Ir2B4", "space_group": "Fmmm", "property": "orbital make-up of the electronic states", "method": {"name": "r²SCAN, with Löwdin's projections of the states", "program": "our DFT code", "known_error": "In our tests on 61 crystals, our DFT code and VASP agreed within 0.05 eV on a centre and 1 point on a share nine times in ten, but another choice of orbitals often changes a share by 10 to 60% of itself, and typically moves a centre by 0.1 eV, or by 0.3 for an early metal's d and 0.7 for a metal's p."}, "notes": ["Our DFT code projects the states on free atoms' orbitals, made orthogonal by Löwdin's method, and our own script averages over energy, so counts and shares are approximate.", "A shell's centre is the mean energy of the middle 80% of its filled states, over all its element's atoms, and its marks are the means around their 10% and 90% points. Its count includes its share of the bonds, so a formally empty shell has one too.", "Energies are from the Fermi level, and states are counted down to −12 eV, or −17 for Y 4d and B 2p. A shell may have gaps between its marks, so its centre is a mean and needn't be a level. Weight in a distant band can pull a mark far out, and the centre too.", "Densities of states are of both spins, and are converged to about 5%, except beside narrow peaks and in dips. Those at the Fermi level are averaged over about 0.1 eV, so beside a steep edge they take in its tail.", "The rest of the states lies in shells that aren't named, such as most elements' outer s, or in no orbital, as between the atoms. Most metals' empty p shells aren't projected on, so their neighbours' counts and shares take in part of that weight.", "The d shell of Y is wide enough to take in part of the neighbours' states, so its weight in the filled states and at the Fermi level can be too high.", "These states are calculated without spin–orbit coupling, which would split Ir 5d."], "structure": {"cell": {"a": 5.444, "b": 9.714, "c": 11.333}, "sites": [["Y", "8i", 0, 0, 0.3585], ["Rh", "4a", 0, 0, 0], ["Rh", "8e", 0.25, 0.25, 0], ["Ir", "8f", 0.25, 0.25, 0.25], ["B", "16m", 0, 0.1548, 0.1336]], "relaxed_in": "r²SCAN", "starting_structure": "a calculated one from the Open Quantum Materials Database"}, "values": {"filled_shells": {"Y 4d": {"electrons_per_atom": 1.9, "centre_eV": -3.27, "lower_mark_eV": -7.8, "upper_mark_eV": -0.5}, "Rh 4d": {"electrons_per_atom": 8.2, "centre_eV": -3.48, "lower_mark_eV": -6.3, "upper_mark_eV": -1.6}, "Ir 5d": {"electrons_per_atom": 7.8, "centre_eV": -4.52, "lower_mark_eV": -7.7, "upper_mark_eV": -2.0}, "B 2p": {"electrons_per_atom": 2.5, "centre_eV": -4.65, "lower_mark_eV": -7.1, "upper_mark_eV": -1.4}}, "states_at_the_fermi_level_per_eV_per_atom": 0.35, "mean_states_per_eV_per_atom_in_ranges_from_the_fermi_level": {"−1.5 to 0 eV": 0.3, "−0.3 to 0 eV": 0.25, "0 to 0.3 eV": 0.34, "0 to 1.5 eV": 0.49}, "shares_at_the_fermi_level_percent": {"Y 4d": 37, "Rh 4d": 26, "B 2p": 18, "Ir 5d": 10, "the rest": 10}, "states_at_the_fermi_level_per_eV_per_atom_of_its_element": {"Y 4d": 0.72, "Rh 4d": 0.34, "Ir 5d": 0.19, "B 2p": 0.17}}, "ground_state": {"method": "r²SCAN", "program": "our DFT code", "energy_above_hull_meV_per_atom": 2, "magnetic_order": "none"}, "notes_on_the_results": {"notes": ["Within 1.5 eV of the Fermi level the density of states, per eV and atom and averaged over about 0.1 eV, is highest (0.65) at +1.30 eV. Within 1.5 eV of the Fermi level it is lowest (0.13) at −0.55 eV."]}, "run_times": {"this_property": ["Our DFT code, r²SCAN single point with density of states (11 atoms, 8×8×8 k-mesh, 15×15×15 k-mesh for the density of states): 36 s on 16 vCPUs (AMD EPYC)."]}}